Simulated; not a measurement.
{"formula": "YPd2Ga", "space_group": "P6_3/mmc", "property": "orbital make-up of the electronic states", "method": {"name": "r²SCAN, with Löwdin's projections of the states", "program": "our DFT code", "known_error": "In our tests on 61 crystals, our DFT code and VASP agreed within 0.05 eV on a centre and 1 point on a share nine times in ten, but another choice of orbitals often changes a share by 10 to 60% of itself, and typically moves a centre by 0.1 eV, or by 0.3 for an early metal's d and 0.7 for a metal's p."}, "notes": ["Our DFT code projects the states on free atoms' orbitals, made orthogonal by Löwdin's method, and our own script averages over energy, so counts and shares are approximate.", "A shell's centre is the mean energy of the middle 80% of its filled states, over all its element's atoms, and its marks are the means around their 10% and 90% points. Its count includes its share of the bonds, so a formally empty shell has one too.", "Energies are from the Fermi level, and states are counted down to −12 eV, or −17 for Y 4d, Ga 4s and Ga 4p. A shell may have gaps between its marks, so its centre is a mean and needn't be a level. Weight in a distant band can pull a mark far out, and the centre too.", "Densities of states are of both spins, and are converged to about 5%, except beside narrow peaks and in dips. Those at the Fermi level are averaged over about 0.1 eV, so beside a steep edge they take in its tail.", "The rest of the states lies in shells that aren't named, such as most elements' outer s, or in no orbital, as between the atoms. Most metals' empty p shells aren't projected on, so their neighbours' counts and shares take in part of that weight.", "The d shell of Y is wide enough to take in part of the neighbours' states, so its weight in the filled states and at the Fermi level can be too high."], "caution": "The crystal's structure or ground state is in some doubt; see the notes after the results.", "values": {"filled_shells": {"Y 4d": {"electrons_per_atom": 1.9, "centre_eV": -2.61, "lower_mark_eV": -5.9, "upper_mark_eV": -0.3}, "Pd 4d": {"electrons_per_atom": 9.3, "centre_eV": -3.43, "lower_mark_eV": -4.7, "upper_mark_eV": -2.2}, "Ga 4s": {"electrons_per_atom": 1.2, "centre_eV": -6.79, "lower_mark_eV": -8.2, "upper_mark_eV": -1.8}, "Ga 4p": {"electrons_per_atom": 2.2, "centre_eV": -2.98, "lower_mark_eV": -5.1, "upper_mark_eV": -0.4}}, "states_at_the_fermi_level_per_eV_per_atom": 0.53, "mean_states_per_eV_per_atom_in_ranges_from_the_fermi_level": {"−1.5 to 0 eV": 0.43, "−0.3 to 0 eV": 0.49, "0 to 0.3 eV": 0.55, "0 to 1.5 eV": 0.52}, "shares_at_the_fermi_level_percent": {"Ga 4p": 36, "Y 4d": 30, "Pd 4d": 16, "Ga 4s": 2, "the rest": 16}, "states_at_the_fermi_level_per_eV_per_atom_of_its_element": {"Y 4d": 0.64, "Pd 4d": 0.17, "Ga 4s": 0.044, "Ga 4p": 0.76}}, "structure": {"cell": {"a": 4.363, "c": 9.033}, "sites": [["Y", "2c", "1/3", "2/3", 0.25], ["Pd", "4f", "1/3", "2/3", 0.5792], ["Ga", "2a", 0, 0, 0]], "relaxed_in": "r²SCAN", "starting_structure": "a calculated one from the Alexandria database"}, "ground_state": {"method": "r²SCAN", "program": "our DFT code", "energy_above_hull_meV_per_atom": 5, "magnetic_order": "none"}, "notes_on_the_results": {"notes": ["Within 1.5 eV of the Fermi level the density of states, per eV and atom and averaged over about 0.1 eV, is highest (0.69) at +1.20 eV. Within 1.5 eV of the Fermi level it is lowest (0.27) at +0.70 eV.", "The remaining notes are on the crystal's structure and ground state.", "The crystal lies 5 meV per atom above another structure of this formula, one from the Materials Project in space group Pnma."]}, "run_times": {"this_property": ["Our DFT code, r²SCAN single point with density of states (8 atoms, 324 k-points, 2,312-point k-mesh for the density of states): 40 s on 4 vCPUs (AMD EPYC)."]}}